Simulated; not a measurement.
{"formula": "Ti4IrIn", "space_group": "C2/m", "property": "Mössbauer parameters", "of": {"nucleus": "193Ir"}, "method": {"name": "r²SCAN", "program": "dft", "known_error": "These runs use's own PAW data, which differ from the ground state's."}, "notes": ["Spin–orbit coupling is left out, which can move the gradients at and beside Ir and In. In our tests it moved some heavy elements' by next to nothing, and Bi's in Bi₂Se₃ by over half."], "structure": {"cell": {"a": 10.318, "b": 3.152, "c": 6.515, "beta": 108.24}, "sites": [["Ti", "4i", 0.3296, 0, 0.6826], ["Ti", "4i", 0.339, 0, 0.1487], ["Ir", "2a", 0, 0, 0], ["In", "2c", 0, 0, 0.5]], "relaxed_in": "r²SCAN", "starting_structure": "a calculated one from the Alexandria database"}, "values": {"sites": {"Ir": {"isomer_shift_mm_per_s": 1.63, "quadrupole_splitting_mm_per_s": -2.64, "Vzz_1e21_V_per_m2": -16.7, "asymmetry": 0.38, "Vzz_axis": "at 60° to its shortest bond (to Ti)"}}}, "ground_state": {"method": "r²SCAN", "program": "dft", "energy_above_hull_meV_per_atom": 66, "magnetic_order": "none"}, "notes_on_the_results": {"notes": ["The parameters are for atoms at rest. Velocities are for the γ ray of 73 keV. The splitting has the sign of eQVzz, for the ground level's tabulated quadrupole moment Q of +751 mb (Stone, IAEA, INDC(NDS)-0833, 2021).", "By Löwdin's projections in the DFT code, Ir's d orbitals hold 7.99 electrons, and dxy + dx²−y² − (dxz + dyz)/2 − dz² is +0.05, with z along the axis of Vzz. These counts move charge from anions to cations, so they compare only between sites with like neighbours, and to about 0.03 electron. A positive imbalance makes Vzz more positive, but uneven p orbitals, which aren't counted, often outweigh it.", "The isomer shift is against Ir metal, from the density at the nucleus by a straight line that is fitted to the measured shifts of 7 sites. So few sites make the known error itself unsure, and five of them are complex ions, which we calculated in salts of our own choice."]}, "run_times": {"this_property": ["r²SCAN single point with electric field gradients (6 atoms, 3,888 k-points): 3.5 min on 4 vCPUs (Intel Xeon).", "r²SCAN single point with electric field gradients on a coarser k-mesh as a check (6 atoms, 1,920 k-points): 95 s on 4 vCPUs (Intel Xeon).", "r²SCAN single point (6 atoms, 972 k-points): 38 s on 4 vCPUs (AMD EPYC).", "Together these used 23 vCPU-minutes."]}}